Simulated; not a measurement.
{"formula": "ScBr3", "space_group": "C2/m", "property": "refractive index and optical absorption", "method": {"name": "r²SCAN+rVV10 by independent particles, moved to HSE06's gap, without excitons, local fields, phonons or spin–orbit coupling", "program": "dft", "known_error": "In our tests on 54 crystals with direct gaps over 1.2 eV, it missed the refractive index measured below the gap by 3% on average, while Abbe numbers were about a quarter too high, and absorption near the edge was often only half the measured."}, "notes": ["Local fields would lower the index and the absorption most for light polarised perpendicular to its layers. In our tests on four layered semiconductors, that index less the one within the layers was 0.2 to 0.6 too high, so a large birefringence may be half the real one, and a small one many times too small or of the wrong sign.", "The onsets rest on HSE06's gap, which is too narrow in such halides, and leave out excitons, which lower a real edge and so take back part of that error. In our tests on five, that gap lay from 1.5 eV under the measured edge of absorption to 0.3 above it.", "Coordinates of k are in the reciprocal axes of the conventional cell.", "The remaining notes are on the crystal's structure and ground state.", "The gap of a halide in r²SCAN+rVV10 is typically 25 to 35% too narrow, by our tests."], "values": {"refractive_index_at_long_wavelengths": 1.98, "electronic_permittivity": 3.94, "refractive_index_at_589_nm": 2.05, "refractive_index_at_589_nm_by_polarisation": {"perpendicular to the ab plane": 2.02, "along a": 2.07, "along b": 2.07}, "birefringence_at_long_wavelengths": 0.047, "birefringence_at_589_nm": 0.058, "abbe_number": 19, "onset_of_direct_absorption_at_1_per_μm_eV": 4.31, "onset_above_band_gap_eV": 0.26, "onset_of_direct_absorption_at_10_per_μm_eV": 4.41, "direct_absorption_at_589_nm_per_μm": 0, "efficiency_of_an_ideal_solar_cell_0.5_μm_thick_by_direct_absorption_percent": 0.0}, "structure": {"cell": {"a": 6.662, "b": 11.524, "c": 6.663, "beta": 109.31}, "sites": [["Sc", "4g", 0, 0.1665, 0], ["Br", "4i", 0.2281, 0, 0.2448], ["Br", "8j", 0.2457, 0.1748, 0.7592]], "relaxed_in": "r²SCAN+rVV10", "starting_structure": "a calculated one from the Alexandria database"}, "ground_state": {"method": "r²SCAN+rVV10", "program": "dft", "energy_above_hull_meV_per_atom": 0, "magnetic_order": "none"}, "notes_on_the_results": {"notes": ["Every transition is moved up by 0.90 eV, which makes the least direct gap 4.05 eV, as in HSE06. That is also its band gap.", "The transition across r²SCAN+rVV10's least direct gap, at the zone-boundary point k = (0, 1, 0), is forbidden or nearly so: its Kane energy 2|p|²/m is under 0.01 eV. The first transition at that point whose mean Kane energy is 1 eV or more lies 0.92 eV higher.", "The polarisations' onsets lie close together: their spread, from where one reaches 1 per μm to where all do, is 0.06 eV.", "Up to 11 eV, the mean ε₂, smoothed by 0.1 eV, has peaks of 6.0 at 5.1 eV, 5.3 at 6.4 eV and 4.1 at 10.5 eV.", "Spin–orbit coupling, which is left out, narrows the band gap by 0.15 eV, but hardly changes the least direct one."]}, "run_times": {"this_property": ["HSE06 single point with band energies (8 atoms, 3×3×3 k-mesh, bands at 6 k-points): 14 s on 16 vCPUs (Intel Xeon).", "r²SCAN+rVV10 single point with independent-particle optics (8 atoms, 84 k-points, 85 bands, k·p interpolation between the k-points): 95 s on 4 vCPUs (Intel Xeon).", "r²SCAN+rVV10 single point with independent-particle optics (8 atoms, 84 k-points, 1 k-point for the optics, 29 empty bands): 35 s on 4 vCPUs (Intel Xeon).", "Together these used 12 vCPU-minutes."]}}